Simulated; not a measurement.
{"formula": "CaSeO4", "space_group": "I4_1/a", "property": "dielectric response", "method": {"name": "r²SCAN perturbation theory, at 0 K", "program": "dft", "known_error": "In our tests against measurements, in r²SCAN, electronic permittivities of main-group and closed-shell compounds were typically 4% too high (65 crystals), and static ones under 20 were 4% off (85, mostly measured at room temperature)."}, "notes": ["The indices and the reflectance, at normal incidence, hold well below the gap and above the vibrations, and the polarisability is by Clausius and Mossotti's relation. A single permittivity is a mean over directions, and the single index and the reflectance follow from the mean electronic permittivity. The principal indices are listed lowest first, and the birefringence is their spread.", "Tensors have x along a and y in the plane of a and b, and a Born tensor is that of the atom at its site's listed position, with a row for each direction of the field.", "The listed frequencies are harmonic, at Γ and transverse, with each degenerate set given once. Stability away from Γ wasn't calculated.", "The remaining notes are on the crystal's structure and ground state.", "The gap in r²SCAN is typically 20 to 30% too narrow, by our tests."], "values": {"static_permittivity": 9.63, "electronic_permittivity": 3.11, "ionic_permittivity": 6.52, "refractive_index": 1.76, "principal_refractive_indices": [1.748, 1.771, 1.771], "birefringence": 0.023, "reflectance_below_the_gap": 0.076, "electronic_polarisability_Å3_per_formula_unit": 7.32, "static_permittivity_tensor": [[10.1, 0, 0], [0, 10.1, 0], [0, 0, 8.71]], "electronic_permittivity_tensor": [[3.14, 0, 0], [0, 3.14, 0], [0, 0, 3.06]], "born_charges_e": [{"site": "Ca", "mean": 2.69, "tensor": [[2.74, -0.06, 0], [0.06, 2.74, 0], [0, 0, 2.59]]}, {"site": "Se", "mean": 3.67, "tensor": [[3.64, 0.13, 0], [-0.13, 3.64, 0], [0, 0, 3.73]]}, {"site": "O", "mean": -1.59, "tensor": [[-1.41, 0.38, -0.18], [0.42, -1.79, 0.41], [-0.18, 0.48, -1.58]]}], "infrared_active_frequencies_cm-1": [157, 181, 234, 333, 408, 456, 827, 849], "permittivity_that_each_adds": [2.47, 1.22, 1.37, 0.33, 0.44, 0.16, 0.17, 0.37], "other_optical_frequencies_cm-1": [150, 150, 192, 210, 219, 259, 268, 351, 383, 423, 442, 458, 842, 847, 849, 865], "highest_polar_longitudinal_frequency_cm-1": 930}, "structure": {"origin_choice": 2, "cell": {"a": 5.055, "c": 11.631}, "sites": [["Ca", "4a", 0, 0.25, 0.125], ["Se", "4b", 0, 0.25, 0.625], ["O", "16f", 0.1318, 0.0089, 0.7014]], "relaxed_in": "r²SCAN", "starting_structure": "a calculated one from the Materials Project"}, "ground_state": {"method": "r²SCAN", "program": "dft", "energy_above_hull_meV_per_atom": 0, "magnetic_order": "none"}, "notes_on_the_results": {"notes": ["Of the 6.52 that the ions add to the mean permittivity, 2.47 comes from the vibration at 157 cm⁻¹ (kinetic energy 73% O and 26% Ca), 1.37 from that at 234 cm⁻¹ (51% Ca and 40% O) and 1.22 from that at 181 cm⁻¹ (77% Ca and 15% Se). The polar vibrations' mean frequency, weighted by what each adds and taken over inverse squares, is 196 cm⁻¹.", "The lowest optical vibration's kinetic energy is 41% Se, 31% O and 28% Ca, and the highest one's 78% O and 22% Se.", "The structure's symmetry forbids piezoelectricity."]}, "run_times": {"this_property": ["r²SCAN DFPT Γ-point phonons, permittivity and Born charges with their ground state (12 atoms, 75 k-points): 56 s on 16 vCPUs (AMD EPYC)."]}}